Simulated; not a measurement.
{"fragment": "Al(N(CH3)2)", "formula": "AlC2H6N", "face": "NiAl(110)", "about": "Part of a network of reactions for the thermal atomic layer deposition of NiAl on itself. The slab was cut from the crystal at rev-vdW-DF2's lattice (a = 2.881 Å), and is 6.2 Å thick, with its lowest 50% of atoms held and Al and Ni outermost. In rev-vdW-DF2 it had the lowest surface energy of 8 endings of 5 low-index faces that aren't polar, each in its smallest cell, at chemical potentials midway between those of the film's equilibria with its two neighbouring solids. In rev-vdW-DF2's tests of this slab with Cl, CO and an adatom, a finer k-mesh than the energies' moved an energy of adsorption by up to 0.02 eV (1.2%), a wider cell (where the site was the same) by 0.01 eV (1.1%), and more held layers by 0.04 eV (2.9%), where the percentages are of those energies' mean size.", "method": "Plane-wave PAW DFT. rev-vdW-DF2 made the structures and vibrations, from starts that learned potentials proposed, and r²SCAN+rVV10, optB88-vdW and RPBE are single points on those structures. optB88-vdW is close kin to rev-vdW-DF2, so their agreement shows little, and RPBE has no dispersion, so it binds large fragments too weakly. A star marks what is adsorbed. Each fragment is alone in its cell on a clean face, where a film that grows is crowded and rough. Energies are electronic, with no zero-point energy unless they say so. The slab is Al32Ni32, with its lowest 32 atoms held, in a cell of 0.94 nm² by 25 Å, with a dipole correction. Its k-mesh is 2×2 shifted for structures and 3×3 for energies, which are extrapolated from a Gaussian smearing of 0.2 eV. Each energy had a search for lower electronic states. rev-vdW-DF2's also tested for a magnet, and the other methods have spin only where it found one. Free molecules and solids were relaxed in rev-vdW-DF2 too, in cells and meshes of their own, and each method has one cutoff for them and the slab. Atoms count as bonded within 1.22 times the sum of their covalent radii plus 0.1 Å, and hollows of different stacking aren't told apart. Wavenumbers are with the slab held still, so by the reduced mass the stretch of a bond to one of its atoms is too low, by up to about half where that atom is much the lighter.", "search": "The learned potential PET-MAD relaxed 112 starts, which were made by docking it at random sites. It then tried 64 changes to the lowest. Another learned potential relaxed 144 more starts. DFT relaxed 4 of the proposed structures.", "known_errors": ["Against 9 binding energies of H, O and small molecules on Ru, Rh and Ir, derived from measurements, the mean absolute error was 0.33 eV (29% of the mean size) in rev-vdW-DF2, 0.49 (43%) in r²SCAN+rVV10, 0.33 (29%) in optB88-vdW and 0.29 (25%) in RPBE. In rev-vdW-DF2, all of them were too strong. RPBE's error is mostly that of NH₃ and two alkanes, which it binds too weakly or not at all. In rev-vdW-DF2, 7 differences between them of over 0.2 eV (0.61 on average) were 25% off, and 100% had the right sign. So rev-vdW-DF2 missed our pass mark (0.2 eV and 25%, with differences under 50% off and 85% right in sign). Trends between faces are barely tested. No measured case had a halogen, a precursor or a large ligand, or was on Mo or a compound.", "In all 26 whole reactions that were checked against tabulated enthalpies (of metal halides, carbonyls and RuO₄), all four methods put the way from the gaseous precursor to the film too far uphill, by a mean 1.6 to 1.9 eV a molecule (47% to 57% of the mean size). Their spread doesn't show this error, and how it's shared among the steps is unknown.", "A random 75 early fragments were searched again, about three times as hard and from another seed. In rev-vdW-DF2 that found a state over 0.1 eV lower (3% of a mean formation energy) in 6 of them, by at most 0.8 eV. The larger ones among them had had about 50 to 65 starts on PET-MAD, where later ones have 112."], "formation_energy_eV": {"reaction": "Al(solid) + 2 CH4(g) + NH3(g) → Al(N(CH3)2)* + 2.5 H2(g)", "rev-vdW-DF2": 0.65, "r²SCAN+rVV10": 0.75, "optB88-vdW": 0.5, "RPBE": 1.42, "range": "0.92 eV, 111% of their mean size (0.25 eV without RPBE)", "signs": "agree"}, "in_rev-vdW-DF2": {"bonded": "Al to 2 Al and 2 Ni", "bonds_to_the_slab_Å": {"Al1–Ni(s)": [2.35, 2.35], "Al1–Al(s)": [2.79, 2.79]}, "own_bonds_Å": {"Al1–N6": 1.78, "C2–N6": 1.45, "N6–C7": 1.45}, "bader_charge_e": 0.84, "bader_charges_e": {"Al1": 1.57, "C2": 0.35, "N6": -1.42, "C7": 0.35}, "work_function_eV": {"clean": 4.89, "with_it": 4.26}, "d_band_centre_of_the_bonded_atoms_when_clean_eV": -1.53, "largest_move_of_a_slab_atom_Å": 0.1, "wavenumbers_cm-1": "33 42 47 123 137 166 191 233 242 282 374 651 974 1053 1072 1119 1156 1259 1397 1420 1421 1429 1447 1467 2870 2876 2902 2912 2985 2986", "poses_and_their_eV_above_it_on_the_structures_mesh": [["Al to 2 Al and 2 Ni", 0.0], ["Al to 2 Al and 2 Ni; N to 1 Al", 0.16]], "structure_Å": "Al1 0.00 0.00 1.75; C2 -0.70 -0.99 4.33; H3 0.00 -1.54 4.99; H4 -1.21 -1.72 3.69; H5 -1.46 -0.52 4.98; N6 0.00 0.00 3.53; C7 0.69 1.00 4.33; H8 -0.01 1.56 4.98; H9 1.20 1.73 3.69; H10 1.45 0.53 4.99; Al(s) -1.73 1.23 -0.05; Al(s) 1.74 -1.23 -0.05; Ni(s) 0.82 1.16 -0.13; Ni(s) -0.82 -1.16 -0.12"}, "run_times": ["a search for a fragment's poses with the learned potential PET-MAD (74 atoms): 457 s on 16 vCPUs (AMD EPYC).", "relaxations with a learned potential, and not DFT (74 atoms): 42 s on one shared H100.", "rev-vdW-DF2 relaxation of a slab, 5 runs (64 to 74 atoms): 23 to 208 s each on 16 vCPUs (AMD EPYC).", "rev-vdW-DF2 single point on a slab, with a search for lower electronic states, 3 runs (64 to 74 atoms): 12 to 242 s each on 16 vCPUs (AMD EPYC).", "r²SCAN+rVV10 single point on a slab, with a search for lower electronic states, 2 runs (64 to 74 atoms): 68 to 126 s each on 16 vCPUs (AMD EPYC).", "optB88-vdW single point on a slab, with a search for lower electronic states, 2 runs (64 to 74 atoms): 25 to 49 s each on 16 vCPUs (AMD EPYC).", "RPBE single point on a slab, with a search for lower electronic states, 2 runs (64 to 74 atoms): 17 to 37 s each on 16 vCPUs (AMD EPYC).", "rev-vdW-DF2 force constants of an adsorbate by finite differences in the DFT code, 2 runs (74 atoms): 428 to 498 s each on 16 vCPUs (AMD EPYC)."]}